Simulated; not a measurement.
{"formula": "NaH4I", "space_group": "Immm", "property": "refractive index and optical absorption", "method": {"name": "r²SCAN+rVV10 by independent particles, moved to HSE06's gap, without excitons, local fields, phonons or spin–orbit coupling", "program": "dft", "known_error": "In our tests on 54 crystals with direct gaps over 1.2 eV, it missed the refractive index measured below the gap by 3% on average, while Abbe numbers were about a quarter too high, and absorption near the edge was often only half the measured."}, "notes": ["Local fields would lower the index and the absorption most for light polarised perpendicular to its layers. In our tests on four layered semiconductors, that index less the one within the layers was 0.2 to 0.6 too high, so a large birefringence may be half the real one, and a small one many times too small or of the wrong sign. If p, d or f levels of I form a band edge, spin–orbit coupling mixes them, which can shrink the spread between polarisations.", "The onsets rest on HSE06's gap, which is too narrow in such halides, and leave out excitons, which lower a real edge and so take back part of that error. In our tests on five, that gap lay from 1.5 eV under the measured edge of absorption to 0.3 above it.", "Coordinates of k are in the reciprocal axes of the conventional cell.", "The remaining notes are on the crystal's structure and ground state.", "The gap in r²SCAN+rVV10 is typically 20 to 30% too narrow, by our tests.", "With spin–orbit coupling a gap in r²SCAN+rVV10 is usually too narrow, so it needn't be nearer the real one than the gap without."], "caution": "Some of these results are doubtful; see the notes after them.", "values": {"refractive_index_at_long_wavelengths": 1.55, "electronic_permittivity": 2.4, "refractive_index_at_589_nm": 1.58, "refractive_index_at_589_nm_by_polarisation": {"along a": 1.59, "along b": 1.62, "along c": 1.52}, "birefringence_at_long_wavelengths": 0.087, "birefringence_at_589_nm": 0.093, "abbe_number": 29, "onset_of_direct_absorption_at_1_per_μm_eV": 5.79, "onset_above_band_gap_eV": 0.21, "onset_of_direct_absorption_at_10_per_μm_eV": 5.94, "direct_absorption_at_589_nm_per_μm": 0, "efficiency_of_an_ideal_solar_cell_0.5_μm_thick_by_direct_absorption_percent": 0.0}, "structure": {"cell": {"a": 4.362, "b": 4.407, "c": 12.831}, "sites": [["Na", "2a", 0, 0, 0], ["H", "8l", 0, 0.0846, 0.1971], ["I", "2c", 0.5, 0.5, 0]], "relaxed_in": "r²SCAN+rVV10", "starting_structure": "a calculated one from the Alexandria database"}, "ground_state": {"method": "r²SCAN+rVV10", "program": "dft", "energy_above_hull_meV_per_atom": 47, "magnetic_order": "none"}, "notes_on_the_results": {"notes": ["Every transition is moved up by 0.63 eV, which makes the least direct gap 5.77 eV, as in HSE06. The band gap in HSE06 is 5.58 eV, and without phonons nothing is absorbed between the two.", "The transition across r²SCAN+rVV10's least direct gap, at the zone-boundary point k = (0.5, 0.5, 0), is allowed: its Kane energy 2|p|²/m is 1.24 eV, as a mean over polarisations (2.8 along a, 0.90 along b and 0.00 along c).", "Some polarisation reaches 1 per μm at 5.77 eV, and at 6.30 eV all of them do, a spread of 0.52 eV. By axis, it is first reached at 5.77 eV along a, 5.80 eV along b and 6.30 eV along c.", "Up to 13 eV, the mean ε₂, smoothed by 0.1 eV, has peaks of 2.9 at 6.7 eV, 4.8 at 8.3 eV, 3.6 at 9.4 eV and 2.1 at 11.7 eV.", "Spin–orbit coupling, which is left out, narrows the least direct gap by 0.27 eV, and may move the onsets by as much.", "The remaining notes are on the crystal's structure and ground state.", "The crystal's relaxation began in space group P-1 with 6 atoms in the primitive cell, and ended within 0.03 Å of the higher symmetry of space group Immm."]}, "run_times": {"this_property": ["HSE06 single point with band energies (6 atoms, 54 k-points, bands at 9 k-points): 10 s on 16 vCPUs (Intel Xeon).", "r²SCAN+rVV10 single point with independent-particle optics (6 atoms, 160 k-points, 80-point k-mesh for the optics, 40 bands, k·p interpolation between the k-points): 29 s on 4 vCPUs (Intel Xeon).", "r²SCAN+rVV10 single point with independent-particle optics (6 atoms, 160 k-points, 1 k-point for the optics, 15 empty bands): 13 s on 4 vCPUs (Intel Xeon).", "Together these used 5.5 vCPU-minutes."]}}